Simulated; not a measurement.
{"series": "OH on the dangling bonds in a stack of SiO₂ on strained Si₀.₅Ge₀.₅(001)", "what_changes": "the site", "about": "These values are gathered from the members' own records, and the series may have further members that aren't given here. A pair of members is compared in the methods that have both. The methods disagree on it if two put it in opposite orders, each by more than any stated margin, and it's otherwise too close to tell if one is within that margin. Signs are counted likewise. A percentage is null where the mean size is within the margin. Agreement between methods doesn't show that they're right.", "quantities": [{"quantity": "the binding energy against the free atoms or radicals, in eV, with the Fermi level at mid-gap in Si₀.₅Ge₀.₅", "methods_and_checks": ["Plane-wave PAW DFT, with waves that fade out about a cutoff of 510 eV and end at 561, the one k-point (¼, ¼, ¼) and 0.01 eV of Gaussian smearing. The meta-GGA r²SCAN and the screened hybrid HSE06 each relaxed all the atoms, at a fixed lattice. The learned potential PET-MAD proposed the forms. Each defect is in its lowest held charge, and a group such as OH is whole unless a note says otherwise. A layer's band edges are calculated apart, in the same functional on a k-mesh, and lined up by the potential at its inner atoms. They are the bulk material's, and lack a thin layer's confinement, though a monolayer's are those of the lone sheet. A crystal's have r²SCAN's shift from spin–orbit coupling, which nothing else has, and a glass's lie in the tails of its bands. Against 10 measured activation energies of H₂'s reaction with dangling bonds and of the H's loss, with zero-point terms, HSE06 was 0.35 eV off on average (16% of their size). That missed our marks, but beat predicting no change between like cases. The others' mean misses were: HISS 0.36 eV (17%), r²SCAN 0.39 eV (18%). At the Si and Ge of a channel, its barriers counted from H₂ in the gas were on average 0.33 eV too low (21%), and its energies to free an H atom 0.48 eV too high (18%). Some of the measured barriers count from H₂ dissolved in the oxide, which could move that first error by 0.1 eV (6%) either way. Those are all in Si, SiGe, SiC or SiO₂, and no other material's, passivant's or step's energy was checked. r²SCAN's anharmonic X–H stretches were on average 2.6% from 12 measured ones, some of them on free surfaces. That failed our check, as it did no better between like cases than predicting no change. Against 10 measured levels of dangling bonds at Si and SiC under SiO₂, HSE06 was 0.58 eV off on average (28% of the gap). That failed our check, as it did no better between like cases than predicting no change. On Si its +1/0 levels were on average 0.31 eV too low (28%), and its 0/−1 levels 0.13 eV too high (12%). On SiC those of a C adatom over a second-layer C, which may not be the measured centre, were 2.01 eV too high (62%). Against 46 measured levels of main-group defects in bulk crystals, placed in the middle of such stacks' channels, HSE06 gave a value for 43, and was 0.13 eV off on average (7% of the gap). That missed our marks, but beat predicting no change between like cases. Against 24 measured levels of transition metals placed likewise, HSE06 was 0.18 eV off on average (13% of the gap). That passed our check. Against 9 measured levels in insulators, which are less surely assigned, HSE06 gave a value for 7, and was 0.54 eV off on average (8% of the insulator's calculated gap), mostly too low. That missed our marks, but beat predicting no change between like cases. Against 36 measured valence offsets at insulators, HSE06 was 0.73 eV off on average (36% of their size), mostly too low. That missed our marks, but beat predicting no change between like cases. HSE06's isotropic hyperfine couplings were a median of 22% from 9 measured ones. That missed our marks, but beat predicting no change between like cases. For SiO₂ on strained Si₀.₅Ge₀.₅(001), the HSE06 barrier for electrons from Si₀.₅Ge₀.₅ into amorphous SiO₂, as a mean over its interfaces, is 0.70 eV (23%) under one laboratory's measurement. On SiO₂ on strained Si₀.₅Ge₀.₅(001): The disorder of so small a cell leaves a built-in field of about 0.5 V/nm in the film, in HSE06, which shifts its levels with depth."], "members": [{"member": "a dangling bond on Si, backed by one Ge, one O and one Si, at H111, 0.7 Å into the Si₀.₅Ge₀.₅ from interface 2, strained Si₀.₅Ge₀.₅(001) under SiO₂", "note": "The stack was built round an H atom at this site, so a larger passivant may have less room than one that was there as the insulator grew.", "HSE06": 4.37, "HISS": 4.44, "r²SCAN": 4.52}, {"member": "a dangling bond on Si, backed by three O, at H113, 3.2 Å into the amorphous SiO₂ from interface 2, strained Si₀.₅Ge₀.₅(001) under SiO₂", "note": "The stack was built round an H atom at this site, so a larger passivant may have less room than one that was there as the insulator grew.", "HSE06": 5.87, "HISS": 5.99, "r²SCAN": 5.9}, {"member": "a dangling bond on Si, backed by two Si and one Ge (a centre of the Pb family), at H106, 0.9 Å into the Si₀.₅Ge₀.₅ from interface 1, strained Si₀.₅Ge₀.₅(001) under SiO₂", "note": "At mid-gap HSE06 has the charge −1 when bare, and 0 with the passivant. The stack was built round an H atom at this site, so a larger passivant may have less room than one that was there as the insulator grew. With the passivant: In HSE06 these atoms have left their sites in the clean stack, by up to 2.8 Å: in charge 0, O107. The energies and levels of such a charge include that rearrangement.", "HSE06": 4.77, "HISS": 4.98, "r²SCAN": 4.82}, {"member": "a dangling bond on Si, backed by two Si and one Ge, at H110, 0.8 Å into the Si₀.₅Ge₀.₅ from interface 2, strained Si₀.₅Ge₀.₅(001) under SiO₂", "note": "The stack was built round an H atom at this site, so a larger passivant may have less room than one that was there as the insulator grew.", "HSE06": 4.44, "HISS": 4.53, "r²SCAN": 4.55}], "agreement": {"margin": 0.05, "all methods": {"on_each_member's_sign": {"agree": 4, "disagree": 0}, "on_each_pair's_order": {"agree": 5, "disagree": 0, "too_close_to_tell": 1}}, "HISS against HSE06": {"on_each_member's_sign": {"agree": 4, "disagree": 0}, "on_each_pair's_order": {"agree": 6, "disagree": 0}, "mean_difference": 0.123, "mean_absolute_difference_as_percent_of_the_mean_size": 2.5, "mean_absolute_difference_in_changes_between_members_as_percent_of_their_mean_size": 9.3}, "r²SCAN against HSE06": {"on_each_member's_sign": {"agree": 4, "disagree": 0}, "on_each_pair's_order": {"agree": 5, "disagree": 0, "too_close_to_tell": 1}, "mean_difference": 0.085, "mean_absolute_difference_as_percent_of_the_mean_size": 1.7, "mean_absolute_difference_in_changes_between_members_as_percent_of_their_mean_size": 8.7}}}, {"quantity": "the energy that passivation takes up, in eV, with atoms exchanged with their elements and the Fermi level at mid-gap in Si₀.₅Ge₀.₅", "methods_and_checks": ["Plane-wave PAW DFT, with waves that fade out about a cutoff of 510 eV and end at 561, the one k-point (¼, ¼, ¼) and 0.01 eV of Gaussian smearing. The meta-GGA r²SCAN and the screened hybrid HSE06 each relaxed all the atoms, at a fixed lattice. The learned potential PET-MAD proposed the forms. Each defect is in its lowest held charge, and a group such as OH is whole unless a note says otherwise. A layer's band edges are calculated apart, in the same functional on a k-mesh, and lined up by the potential at its inner atoms. They are the bulk material's, and lack a thin layer's confinement, though a monolayer's are those of the lone sheet. A crystal's have r²SCAN's shift from spin–orbit coupling, which nothing else has, and a glass's lie in the tails of its bands. Against 10 measured activation energies of H₂'s reaction with dangling bonds and of the H's loss, with zero-point terms, HSE06 was 0.35 eV off on average (16% of their size). That missed our marks, but beat predicting no change between like cases. The others' mean misses were: HISS 0.36 eV (17%), r²SCAN 0.39 eV (18%). At the Si and Ge of a channel, its barriers counted from H₂ in the gas were on average 0.33 eV too low (21%), and its energies to free an H atom 0.48 eV too high (18%). Some of the measured barriers count from H₂ dissolved in the oxide, which could move that first error by 0.1 eV (6%) either way. Those are all in Si, SiGe, SiC or SiO₂, and no other material's, passivant's or step's energy was checked. r²SCAN's anharmonic X–H stretches were on average 2.6% from 12 measured ones, some of them on free surfaces. That failed our check, as it did no better between like cases than predicting no change. Against 10 measured levels of dangling bonds at Si and SiC under SiO₂, HSE06 was 0.58 eV off on average (28% of the gap). That failed our check, as it did no better between like cases than predicting no change. On Si its +1/0 levels were on average 0.31 eV too low (28%), and its 0/−1 levels 0.13 eV too high (12%). On SiC those of a C adatom over a second-layer C, which may not be the measured centre, were 2.01 eV too high (62%). Against 46 measured levels of main-group defects in bulk crystals, placed in the middle of such stacks' channels, HSE06 gave a value for 43, and was 0.13 eV off on average (7% of the gap). That missed our marks, but beat predicting no change between like cases. Against 24 measured levels of transition metals placed likewise, HSE06 was 0.18 eV off on average (13% of the gap). That passed our check. Against 9 measured levels in insulators, which are less surely assigned, HSE06 gave a value for 7, and was 0.54 eV off on average (8% of the insulator's calculated gap), mostly too low. That missed our marks, but beat predicting no change between like cases. Against 36 measured valence offsets at insulators, HSE06 was 0.73 eV off on average (36% of their size), mostly too low. That missed our marks, but beat predicting no change between like cases. HSE06's isotropic hyperfine couplings were a median of 22% from 9 measured ones. That missed our marks, but beat predicting no change between like cases. For SiO₂ on strained Si₀.₅Ge₀.₅(001), the HSE06 barrier for electrons from Si₀.₅Ge₀.₅ into amorphous SiO₂, as a mean over its interfaces, is 0.70 eV (23%) under one laboratory's measurement. On SiO₂ on strained Si₀.₅Ge₀.₅(001): The disorder of so small a cell leaves a built-in field of about 0.5 V/nm in the film, in HSE06, which shifts its levels with depth."], "members": [{"member": "a dangling bond on Si, backed by one Ge, one O and one Si, at H111, 0.7 Å into the Si₀.₅Ge₀.₅ from interface 2, strained Si₀.₅Ge₀.₅(001) under SiO₂", "note": "The stack was built round an H atom at this site, so a larger passivant may have less room than one that was there as the insulator grew.", "HSE06": -3.98, "HISS": -4.21, "r²SCAN": -4.07}, {"member": "a dangling bond on Si, backed by three O, at H113, 3.2 Å into the amorphous SiO₂ from interface 2, strained Si₀.₅Ge₀.₅(001) under SiO₂", "note": "The stack was built round an H atom at this site, so a larger passivant may have less room than one that was there as the insulator grew.", "HSE06": -5.48, "HISS": -5.76, "r²SCAN": -5.45}, {"member": "a dangling bond on Si, backed by two Si and one Ge (a centre of the Pb family), at H106, 0.9 Å into the Si₀.₅Ge₀.₅ from interface 1, strained Si₀.₅Ge₀.₅(001) under SiO₂", "note": "At mid-gap HSE06 has the charge −1 when bare, and 0 with the passivant. The stack was built round an H atom at this site, so a larger passivant may have less room than one that was there as the insulator grew. With the passivant: In HSE06 these atoms have left their sites in the clean stack, by up to 2.8 Å: in charge 0, O107. The energies and levels of such a charge include that rearrangement.", "HSE06": -4.38, "HISS": -4.75, "r²SCAN": -4.37}, {"member": "a dangling bond on Si, backed by two Si and one Ge, at H110, 0.8 Å into the Si₀.₅Ge₀.₅ from interface 2, strained Si₀.₅Ge₀.₅(001) under SiO₂", "note": "The stack was built round an H atom at this site, so a larger passivant may have less room than one that was there as the insulator grew.", "HSE06": -4.05, "HISS": -4.3, "r²SCAN": -4.1}], "agreement": {"margin": 0.05, "all methods": {"on_each_member's_sign": {"agree": 4, "disagree": 0}, "on_each_pair's_order": {"agree": 5, "disagree": 0, "too_close_to_tell": 1}}, "HISS against HSE06": {"on_each_member's_sign": {"agree": 4, "disagree": 0}, "on_each_pair's_order": {"agree": 6, "disagree": 0}, "mean_difference": -0.282, "mean_absolute_difference_as_percent_of_the_mean_size": 6.3, "mean_absolute_difference_in_changes_between_members_as_percent_of_their_mean_size": 9.3}, "r²SCAN against HSE06": {"on_each_member's_sign": {"agree": 4, "disagree": 0}, "on_each_pair's_order": {"agree": 5, "disagree": 0, "too_close_to_tell": 1}, "mean_difference": -0.025, "mean_absolute_difference_as_percent_of_the_mean_size": 1.0, "mean_absolute_difference_in_changes_between_members_as_percent_of_their_mean_size": 8.7}}}]}